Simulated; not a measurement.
{"formula": "Ti2GeC", "space_group": "P6_3/mmc", "property": "sound speeds, the Debye temperature, and rough estimates of the thermal conductivity", "method": {"name": "Christoffel's equation for sound, starting from the crystal as relaxed in vdW-DF3-opt2", "program": "VASP 6.6.1", "run_in": "vdW-DF3-opt2", "by_quantity": ["Debye temperature, longitudinal speed of sound, transverse speed of sound: vdW-DF3-opt2, from the elastic constants"], "in_general": "The elastic constants, from strained cells in the ground state's own method, give the speeds and the Debye temperature. Cahill's model gives the conductivity of a glass, and Slack's formula a rough one for the crystal, with no scattering calculated and the anharmonicity guessed from Poisson's ratio. In our test on 51 measured crystals, with r²SCAN's elastic constants, Slack's was typically off by a factor of 2.6, either way. The ground state's own program gives the stresses. Our own scripts fit the elastic constants to them, and apply the published formulas."}, "values": {"longitudinal_sound_speed_of_a_polycrystal_in_km/s": 7.4, "shear_sound_speed_of_a_polycrystal_in_km/s": 4.42, "Debye_mean_of_the_sound_speeds_in_km/s": 4.88, "highest_sound_speed_in_any_direction_in_km/s": 7.56, "lowest_sound_speed_in_any_direction_in_km/s": 4.15, "acoustic_impedance_of_a_polycrystal_in_MRayl": 42.0, "Debye_temperature_from_the_elastic_constants_in_K": 615, "least_lattice_thermal_conductivity_at_300_K_by_Cahill's_model_in_W/(m_K)": 1.28, "lattice_thermal_conductivity_at_300_K_by_Slack's_formula_in_W/(m_K)": null}, "structure": {"cell": {"a": 3.074, "c": 12.894}, "sites": [["Ti", "4f", "1/3", "2/3", 0.5894], ["Ge", "2c", "1/3", "2/3", 0.25], ["C", "2a", 0, 0, 0]], "relaxed_in": "vdW-DF3-opt2", "starting_structure": "a calculated one from the Materials Project"}, "notes_on_the_results": {"notes": ["Sound, from the elastic constants by VASP's vdW-DF3-opt2: in a polycrystal 7.40 km/s lengthwise and 4.42 in shear, from a bulk modulus of 163 GPa, a shear modulus of 111 GPa and a density of 5.68 g/cm³. Its acoustic impedance is 42.0 MRayl.", "The three waves' speeds in km/s are 7.22, 4.67 and 4.35 along a; 7.28, 4.67 and 4.67 along c. Over all directions they range from 4.15 to 7.56.", "Debye temperature: 615 K, from a mean speed of 4.88 km/s, which is over the single crystal's directions and weights the slowest waves most.", "Cahill's model gives 1.28 W/(m K) at 300 K for the conductivity that its lattice would have as a glass, which is roughly the least that it could have.", "In vdW-DF3-opt2 it is a metal, whose electrons carry and scatter heat, so Slack's estimate is left out."]}, "run_times": {"this_calculation": ["The learned potential PET-OMat, finite-difference Hessian to precondition DFT's relaxation, 4 runs (8 atoms): 10 to 11 s each on 4 vCPUs (AMD EPYC), summing to 41 s.", "VASP, vdW-DF3-opt2 relaxation in a fixed cell for the elastic constants, 4 runs (8 atoms, 2,904 k-points, 3 steps): 8.0 to 68 min each on 16 vCPUs, summing to 2.2 h.", "Together these used 36 vCPU-hours."]}}